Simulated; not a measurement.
{"formula": "Ru2O2F3", "space_group": "C2/c", "property": "refractive index and optical absorption", "method": {"name": "r²SCAN by independent particles, moved to HSE06's gap, without excitons, local fields, phonons or spin–orbit coupling", "program": "dft", "known_error": "We have no test on magnets, and in our tests on 54 other crystals with direct gaps over 1.2 eV, it missed the refractive index measured below the gap by 3% on average."}, "notes": ["The onsets share the error of HSE06's gap. We have no test on such magnets, and in our tests on 44 magnetic insulators of 3d metals HSE06 missed the measured gap by 0.7 eV on average.", "The remaining notes are on the crystal's structure and ground state.", "r²SCAN can choose the wrong magnetic order, or give one to a crystal that really has none."], "caution": "Some of these results are doubtful; see the notes after them.", "values": {"refractive_index_at_long_wavelengths": 3.8, "electronic_permittivity": 14.4, "refractive_index_at_589_nm": 2.88, "refractive_index_at_589_nm_by_polarisation": {"at 34° from c": 2.78, "along b": 2.77, "at 50° from a": 3.08}, "birefringence_at_long_wavelengths": 1.099, "birefringence_at_589_nm": 0.314, "abbe_number": null, "onset_of_direct_absorption_at_1_per_μm_eV": 1.18, "onset_above_band_gap_eV": 0.09, "onset_of_direct_absorption_at_10_per_μm_eV": 1.18, "direct_absorption_at_589_nm_per_μm": 28, "efficiency_of_an_ideal_solar_cell_0.5_μm_thick_by_direct_absorption_percent": 30.0}, "structure": {"cell": {"a": 12.268, "b": 4.897, "c": 5.396, "beta": 106.61}, "sites": [["Ru", "8f", 0.1593, 0.2453, 0.3217], ["O", "8f", 0.1965, 0.085, 0.6643], ["F", "4e", 0, 0.0949, 0.25], ["F", "8f", 0.104, 0.416, 0.9693]], "relaxed_in": "r²SCAN", "starting_structure": "a guess, made by putting other elements into another crystal's structure, and relaxing or resizing it with learned potentials"}, "ground_state": {"method": "r²SCAN", "program": "dft", "energy_above_hull_meV_per_atom": 0, "magnetic_order": "antiferromagnetic"}, "notes_on_the_results": {"notes": ["Every transition is moved up by 0.97 eV, which makes the least direct gap 1.18 eV, as in HSE06. The band gap in HSE06 is 1.09 eV, and without phonons nothing is absorbed between the two.", "The transition across r²SCAN's least direct gap is weak: its Kane energy 2|p|²/m is 0.15 eV, as a mean over polarisations. That is summed over the 2 transitions within about 0.03 eV of the lowest. The first transition at that point whose mean Kane energy is 1 eV or more lies 2.86 eV higher. But absorption is strong just above that gap, so the transition across the least direct gap doesn't describe the edge.", "The polarisations' onsets lie close together: their spread, from where one reaches 1 per μm to where all do, is 0.03 eV.", "Up to 8 eV, the mean ε₂, smoothed, has peaks of 35 at 1.3 eV, 7.7 at 3.3 eV, 10 at 4.2 eV and 3.9 at 5.3 eV.", "Light of 589 nm lies above the direct gap, so the index there is the real part of a complex one, which we haven't tested and which can change fast with the wavelength. The mean index rises by 0.2008 from 656 to 486 nm, for an Abbe number of 9.3, which doesn't count, since the crystal absorbs at or near those wavelengths.", "Sunlight (AM1.5G) offers 44.3 mA/cm² above the band gap of 1.09 eV, of which a film 500 nm thick on a mirror, with no reflection at its front, absorbs 40.8 by direct transitions. With only the radiative loss of a perfect absorber with that gap, a film's efficiency would be 30.0%. That is as uncertain as the absorption near the edge.", "The shift exceeds the gap that it corrects, so the strength of the absorption near the edge is uncertain. Where that absorption is strong, the index is uncertain too, even at long wavelengths. In a magnet one shift for all transitions is crude, and those within an ion's own shell, which colour many such crystals, are missing.", "The remaining notes are on the crystal's structure and ground state.", "In r²SCAN, a gap as narrow as this crystal's is often half the real one, or less."]}, "run_times": {"this_property": ["HSE06 single point with band energies (28 atoms, 24 k-points, bands at 7 k-points, spin-polarised): 98 s on 16 vCPUs (AMD EPYC).", "r²SCAN single point with independent-particle optics, 2 runs (28 atoms, 270 k-points, spin-polarised): 42 s (1 k-point for the optics, 72 empty bands) and 52 min (113 empty bands) on 16 vCPUs (AMD EPYC).", "Together these used 14 vCPU-hours."]}}